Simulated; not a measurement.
{"formula": "C12H14Cl2N2Sn", "space_group": "P2_1/c", "property": "refractive index and optical absorption", "method": {"name": "r²SCAN+rVV10 by independent particles, moved to HSE06's gap, without excitons, local fields, phonons or spin–orbit coupling", "program": "dft", "known_error": "In our tests on 54 crystals with direct gaps over 1.2 eV, it missed the refractive index measured below the gap by 3% on average, while Abbe numbers were about a quarter too high, and absorption near the edge was often only half the measured."}, "notes": ["Local fields would lower the index and the absorption most for light polarised perpendicular to its chains.", "The onsets share the error of HSE06's gap. In our tests on 150 semiconductors to which it gave 1 to 4 eV, HSE06 missed the measured gap by 0.3 eV on average, and was up to about 1 eV too narrow in ionic ones.", "Coordinates of k are in the reciprocal axes of the conventional cell.", "The remaining notes are on the crystal's structure and ground state.", "The gap in r²SCAN+rVV10 is typically 20 to 30% too narrow, by our tests."], "values": {"refractive_index_at_long_wavelengths": 1.8, "electronic_permittivity": 3.25, "refractive_index_at_589_nm": 1.86, "refractive_index_at_589_nm_by_polarisation": {"at 47° from a": 1.7, "along b": 1.92, "at 40° from c": 1.93}, "birefringence_at_long_wavelengths": 0.209, "birefringence_at_589_nm": 0.231, "abbe_number": 20, "onset_of_direct_absorption_at_1_per_μm_eV": 3.72, "onset_above_band_gap_eV": 0.14, "onset_of_direct_absorption_at_10_per_μm_eV": 4.16, "direct_absorption_at_589_nm_per_μm": 0, "efficiency_of_an_ideal_solar_cell_0.5_μm_thick_by_direct_absorption_percent": 0.5}, "structure": {"cell": {"a": 6.328, "b": 10.01, "c": 10.642, "beta": 97.48}, "sites": [["N", "4e", 0.1871, 0.2065, 0.9944], ["H", "4e", 0.0519, 0.2142, 0.6438], ["H", "4e", 0.1294, 0.5047, 0.7512], ["H", "4e", 0.2001, 0.6587, 0.6822], ["H", "4e", 0.2628, 0.0071, 0.6557], ["H", "4e", 0.3545, 0.5116, 0.6655], ["H", "4e", 0.3393, 0.1435, 0.8455], ["H", "4e", 0.4443, 0.6546, 0.1622], ["Sn", "2a", 0, 0, 0], ["C", "4e", 0.1678, 0.1966, 0.579], ["C", "4e", 0.1955, 0.5504, 0.6721], ["C", "4e", 0.2864, 0.0803, 0.5838], ["C", "4e", 0.3252, 0.2248, 0.911], ["C", "4e", 0.4335, 0.0607, 0.4981], ["C", "4e", 0.4487, 0.1616, 0.409], ["Cl", "4e", 0.2673, 0.6178, 0.373]], "relaxed_in": "r²SCAN+rVV10", "starting_structure": "a measured one from the Crystallography Open Database"}, "ground_state": {"method": "r²SCAN+rVV10", "program": "dft", "energy_above_hull_meV_per_atom": 188, "magnetic_order": "none"}, "notes_on_the_results": {"notes": ["Every transition is moved up by 0.83 eV, which makes the least direct gap 3.62 eV, as in HSE06. The band gap in HSE06 is 3.58 eV, and without phonons nothing is absorbed between the two.", "The transition across r²SCAN+rVV10's least direct gap, at the zone-boundary point k = (0.5, 0, 0), is forbidden or nearly so: its Kane energy 2|p|²/m is under 0.01 eV. The first transition at that point whose mean Kane energy is 1 eV or more lies 0.54 eV higher.", "Some polarisation reaches 1 per μm at 3.70 eV, and at 3.78 eV all of them do, a spread of 0.08 eV. The first polarisation lies at 16° from c and the last at 34° from a, 79° apart.", "Up to 11 eV, the mean ε₂, smoothed by 0.1 eV, has 6 peaks, of which the lowest in energy and the most prominent are 5.1 at 4.9 eV, 3.0 at 6.7 eV, 2.9 at 7.5 eV and 3.6 at 8.1 eV."]}, "run_times": {"this_property": ["HSE06 single point with band energies (62 atoms, 16 k-points, bands at 5 k-points): 55 s on 32 vCPUs (AMD EPYC).", "r²SCAN+rVV10 single point with independent-particle optics, 2 runs (62 atoms, 36 k-points): 32 s (1 k-point for the optics, 89 empty bands) and 7.6 min (157 empty bands, k·p interpolation between the k-points) on 16 vCPUs (AMD EPYC).", "Together these used 2.7 vCPU-hours."]}}